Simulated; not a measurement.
{"property": "XPS core-level shifts at a defect", "host": "Hf₀.₅Zr₀.₅O₂ in hafnia's polar orthorhombic form, with Hf and Zr in alternate (001) planes", "formula": "HfZrO4", "space_group": "Pc", "defect": "Sr on a site of Hf next to Y on a site of Hf", "symbol": "Sr_Hf–Y_Hf(-1)", "charge": -1, "series": ["Core-level shifts of Sr in Hf₀.₅Zr₀.₅O₂ in hafnia's polar orthorhombic form, with Hf and Zr in alternate (001) planes", "Core-level shifts of Y in Hf₀.₅Zr₀.₅O₂ in hafnia's polar orthorhombic form, with Hf and Zr in alternate (001) planes", "Core-level shifts of the host's atoms around a guest on a site of Hf next to Y on a site of Hf in Hf₀.₅Zr₀.₅O₂ in hafnia's polar orthorhombic form, with Hf and Zr in alternate (001) planes"], "method": "Every value is calculated by DFT, and not measured, in the plane-wave PAW program VASP 6.6.1. The cell has 144 sites, on a lattice from r²SCAN in our DFT code, with one mean-value k-point, a cutoff of 410 eV and the PAW files Hf_sv_GW, O, Sr_sv, Y_sv and Zr_sv. The start is the lowest state of this charge in an earlier search of many sites, shapes and spins, in r²SCAN and HSE06. Its relaxation is in the meta-GGA r²SCAN, as a closed shell. That state's bonds, charges and core levels are used to choose at most three atoms, within 5.5 Å of the defect. On that structure, r²SCAN, the screened hybrid HSE06 and the GGA PBEsol give each one's binding energy as the difference of two total energies (ΔSCF), without and with a whole core hole. Its electron leaves the cell, the valence electrons relax, and the atoms and the other core electrons are held. The hole has no spin, and there is no spin–orbit coupling. Such an energy holds a constant of the PAW file, so only its shift is given, from a reference in the same supercell. Our own code aligns each cell with the perfect one by its far atoms' core levels, and takes out the potential of a charged defect's images, as Kumagai and Oba's point charges (Phys. Rev. B 89, 195205) in the crystal's calculated static permittivity. Bader charges are from critic2, with the smooth valence density summed in the whole density's basins, so they can differ from all-electron ones. The warm-ups start from neutral atoms' density, which in a charged cell draws a harmless warning from VASP's mixer (BRMIX).", "definitions": "A positive shift is to a higher binding energy. It's that between two peaks of one sample, with one Fermi level, in the limit of few defects. A defect that moves the Fermi level also moves all the peaks together, which isn't counted. A charged defect's own potential is counted, with no screening by free carriers or by a nearby defect of the other sign. The initial-state part is from the Kohn–Sham core level in the ground state, and the screening part is the rest, which is negative where the electrons screen the hole better than at the reference. The final state is the one that an SCF with a closed shell reached, and there are no satellites, widths or intensities. Few atoms lie beside a dilute defect, so a shift doesn't show that its peak could be seen. A small v is a vacancy.", "lab_check": "This method missed its lab check, whose mark was a mean miss of 25%. On 36 shifts of a host's atom with one or two known bonds changed, r²SCAN's mean miss was 0.63 eV, or 56% of the measured shifts' mean size (59% in HSE06 and 52% in PBEsol). Of the 34 that were measured at 0.3 eV or more, it gave 33 the right sign and 1 almost no shift, but it gave the smaller shift of Si–H in silicon the wrong sign. All are lines of O, C, Si, Ge or As, so no metal's line was checked, and none was measured at a lone defect in a bulk crystal. They are of the same bond at a surface, at an interface or in a film, where its strain, screening and charge differ. Our shift was too large in 13 of the 14 where our defect was charged (mostly O–H), and too small in 15 of the 22 where it was neutral. On 6 shifts between two forms of a guest, mostly in heavily doped or implanted samples, r²SCAN's mean miss was 2.55 eV (89%), with every sign right. Most of that miss is from two shifts in SiO₂ between forms of opposite charge, which it made about 2.5 times too large.", "known_error": "In our tests in r²SCAN, a cell about twice as large moved 35 shifts at 16 charged defects by a mean 0.02 eV (1.5% of their mean size) and at most 0.08, and 12 shifts at 6 neutral ones by a mean 0.04 eV (6%) and at most 0.15, at a deep defect in silicon. A cutoff of 600 eV with harder PAW files for the light elements moved 20 shifts by a mean 0.01 eV (0.7%). Like atoms' core levels in the perfect cells differ by up to 0.04 eV, and mostly by under 0.01, so a shift of under 0.1 eV means little. Searching 61 defects again, with three times the random moves, found a lower state at 7 of their 183 stable charges (4%).", "lines": [{"line": "Sr 3d", "atom": "Sr1", "which": "the defect's own Sr", "neighbours_in_r²SCAN": "8 O at 2.33 to 3.00 Å", "Bader_charge_in_r²SCAN_e": 1.6, "against": "the line of Sr_Hf(-2) in the same crystal", "shift_eV": {"r²SCAN": 1.1, "HSE06": 1.13, "PBEsol": 1.04}, "agreement_between_methods": "The three methods agree on the sign. They span 0.09 eV, or 8% of their mean size.", "parts_in_r²SCAN_eV": {"initial_state": 1.09, "screening": 0.01}, "alignment_and_images_included_in_r²SCAN_eV": 0.11, "reference_sites_in_r²SCAN": [{"neighbours": "8 O at 2.26 to 3.09 Å", "Bader_charge_e": 1.58}]}, {"line": "Y 3d", "atom": "Y2", "which": "the defect's own Y", "neighbours_in_r²SCAN": "8 O at 2.11 to 2.61 Å", "Bader_charge_in_r²SCAN_e": 2.22, "against": "the line of Y_Hf(-1) in the same crystal", "shift_eV": {"r²SCAN": 0.1, "HSE06": 0.13, "PBEsol": 0.07}, "agreement_between_methods": "The three methods don't settle the sign, as at least one is within 0.1 eV of zero. They span 0.06 eV, or 60% of their mean size.", "parts_in_r²SCAN_eV": {"initial_state": 0.1, "screening": 0.0}, "alignment_and_images_included_in_r²SCAN_eV": -0.03, "reference_sites_in_r²SCAN": [{"neighbours": "7 O at 2.16 to 2.35 Å", "Bader_charge_e": 2.24}]}, {"line": "O 1s", "atom": "O6", "which": "the O whose bonds the defect changes most, or one of several such, which is on or near a site of its own, 2.2 Å from the nearest part of the defect", "neighbours_in_r²SCAN": "1 O at 1.49 Å, 1 Zr at 2.14 Å, 1 Y at 2.24 Å and 1 Sr at 2.48 Å", "Bader_charge_in_r²SCAN_e": -0.74, "against": "the line of O on the same kind of site in the perfect crystal", "note": "With the hole the lowest empty level lies only 0.08 eV in r²SCAN and 0.03 eV in PBEsol above the highest filled one, at this k-point, and the far atoms feel only part of the charge that they do of a hole in the perfect crystal (68% in r²SCAN and 59% in PBEsol). So some charge may have fallen towards that hole, or another final state may lie close by, and this shift is less sure.", "shift_eV": {"r²SCAN": 2.77, "HSE06": 3.05, "PBEsol": 2.55}, "shift_from_the_mean_line_of_all_its_sites_eV": {"r²SCAN": 2.54, "HSE06": 2.81, "PBEsol": 2.32}, "agreement_between_methods": "The three methods agree on the sign. They span 0.50 eV, or 18% of their mean size.", "parts_in_r²SCAN_eV": {"initial_state": 2.77, "screening": 0.0}, "alignment_and_images_included_in_r²SCAN_eV": -0.22, "reference_sites_in_r²SCAN": [{"share": 0.25, "neighbours": "2 Hf at 2.12 to 2.24 Å and 2 Zr at 2.15 to 2.26 Å", "Bader_charge_e": -1.34, "shift_from_the_mean_eV": 0.21}, {"share": 0.25, "neighbours": "2 Hf at 2.13 to 2.25 Å and 2 Zr at 2.13 to 2.26 Å", "Bader_charge_e": -1.34, "shift_from_the_mean_eV": 0.23}, {"is_this_atom's": true, "share": 0.25, "neighbours": "2 Hf at 2.04 to 2.13 Å and 1 Zr at 2.17 Å", "Bader_charge_e": -1.32, "shift_from_the_mean_eV": -0.22}, {"share": 0.25, "neighbours": "2 Zr at 2.04 to 2.16 Å and 1 Hf at 2.13 Å", "Bader_charge_e": -1.32, "shift_from_the_mean_eV": -0.22}]}], "structure_in_r²SCAN": {"shape": "One Sr lies on a 7-fold site of Hf, with 8 O at 2.33 to 3.00 Å. One Y lies 0.44 Å from a 7-fold site of Hf, with 8 O at 2.11 to 2.61 Å. Those two atoms are 3.69 Å apart. Of the host's other atoms, these have drawn together: O–O from 2.54 to 1.49 Å.", "largest_force_eV_per_Å": 0.03, "triplet_above_the_closed_shell_at_this_structure_and_k_point_eV": 3.38, "nearest_and_most_shifted_atoms": {"columns": "atom, x, y and z (Å from the defect's middle), Bader charge (e), and initial-state shift (eV; O 1s, Sr 3d, Y 3d and Zr 3d) from its own site in the perfect crystal, or for one of the defect's own atoms from its reference", "rows": ["Sr1 1.413 -1.182 -0.116 +1.60 +1.09", "Y2 -1.412 1.182 0.116 +2.22 +0.10", "O3 -2.621 2.454 1.281 -1.34 -0.23", "O4 -1.951 -0.567 -0.938 -1.35 -0.33", "O5 -0.423 0.194 1.823 -1.35 -0.21", "O6 0.588 1.030 -0.882 -0.74 +2.77", "O7 -2.741 2.371 -1.373 -1.36 -0.19", "O8 0.023 -2.486 1.229 -1.33 -0.58", "O9 3.394 -0.230 -1.004 -1.32 -0.53", "O10 0.125 2.392 -1.287 -0.78 +2.65", "O11 2.167 -0.335 2.027 -1.30 -0.62", "O12 -0.131 -2.508 -1.487 -1.33 -0.46", "O13 0.141 2.743 1.220 -1.35 -0.44", "O14 2.738 -2.853 -1.440 -1.34 -0.63", "O15 2.833 -2.794 1.220 -1.33 -0.48", "O16 -3.049 -0.270 1.535 -1.36 +0.12", "Zr17 1.205 1.336 2.490 +2.64 -0.47"]}, "references": {"Sr_Hf(-2)": "One Sr lies on a 7-fold site of Hf, with 8 O at 2.26 to 3.09 Å.", "Y_Hf(-1)": "One Y lies on a 7-fold site of Hf, with 7 O at 2.16 to 2.35 Å."}, "primitive_cell_Å": ["0.0000 5.0511 0.0000", "-0.0077 0.0000 5.0781", "5.2654 0.0000 -0.0080"], "supercell_matrix": [[-2, 1, -1], [1, -2, -1], [-1, -2, 1]], "nearest_image_Å": 12.5}, "run_times": ["r²SCAN relaxation in VASP, with core levels and a triplet's single point, 3 runs (144 atoms): 928 to 1,592 s each on 16 vCPUs (AMD EPYC).", "r²SCAN relaxation of the perfect cell in VASP, with core levels (144 atoms): 748 s on 16 vCPUs (AMD EPYC).", "r²SCAN single point in VASP, and its Bader charges in critic2, 4 runs (144 atoms): 177 to 243 s each on 16 vCPUs (AMD EPYC, Intel Xeon).", "r²SCAN single points without a core hole and with each, in VASP, from a semilocal warm-up, 4 runs (144 atoms): 310 to 1,231 s each on 16 vCPUs (AMD EPYC, Intel Xeon).", "HSE06 single point without a core hole, in VASP, from a semilocal warm-up, 4 runs (144 atoms): 1,276 to 1,634 s each on 16 vCPUs (AMD EPYC, Intel Xeon).", "HSE06 single point with a core hole, in VASP, from a semilocal warm-up, 9 runs (144 atoms): 953 to 1,736 s each on 16 vCPUs (AMD EPYC, Intel Xeon).", "PBEsol single points without a core hole and with each, in VASP, from a semilocal warm-up, 4 runs (144 atoms): 391 to 685 s each on 16 vCPUs (AMD EPYC, Intel Xeon).", "PBEsol single point without a core hole, in VASP, from a semilocal warm-up (144 atoms): 122 s on 16 vCPUs (AMD EPYC)."]}